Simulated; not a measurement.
{"formula": "Sr2Pt4InBi3", "space_group": "P-4m2", "property": "orbital make-up of the electronic states", "method": {"name": "r²SCAN+rVV10, with Löwdin's projections of the states", "program": "our DFT code", "known_error": "In our tests on 61 crystals, our DFT code and VASP agreed within 0.05 eV on a centre and 1 point on a share nine times in ten, but another choice of orbitals often changes a share by 10 to 60% of itself, and typically moves a centre by 0.1 eV, or by 0.3 for an early metal's d and 0.7 for a metal's p."}, "notes": ["Our DFT code projects the states on free atoms' orbitals, made orthogonal by Löwdin's method, and our own script averages over energy, so counts and shares are approximate.", "A shell's centre is the mean energy of the middle 80% of its filled states, over all its element's atoms, and its marks are the means around their 10% and 90% points. Its count includes its share of the bonds, so a formally empty shell has one too.", "Energies are from the Fermi level, and states are counted down to −12 eV, or −17 for In 5s, In 5p, Bi 6s and Bi 6p. A shell may have gaps between its marks, so its centre is a mean and needn't be a level. Weight in a distant band can pull a mark far out, and the centre too.", "Densities of states are of both spins, and are converged to about 5%, except beside narrow peaks and in dips. Those at the Fermi level are averaged over about 0.1 eV, so beside a steep edge they take in its tail.", "The rest of the states lies in shells that aren't named, such as most elements' outer s, or in no orbital, as between the atoms. Most metals' empty p shells aren't projected on, so their neighbours' counts and shares take in part of that weight.", "The empty d shell of Sr is projected on for the shares, and not for the counts.", "The d shell of Sr is wide enough to take in part of the neighbours' states, so its weight at the Fermi level can be too high.", "These states are calculated without spin–orbit coupling, which would split Bi 6p, In 5p and Pt 5d."], "values": {"filled_shells": {"Pt 5d": {"electrons_per_atom": 9.2, "centre_eV": -3.23, "lower_mark_eV": -4.8, "upper_mark_eV": -1.6}, "In 5s": {"electrons_per_atom": 1.4, "centre_eV": -5.83, "lower_mark_eV": -7.5, "upper_mark_eV": -1.4}, "In 5p": {"electrons_per_atom": 2.2, "centre_eV": -3.05, "lower_mark_eV": null, "upper_mark_eV": -0.4}, "Bi 6s": {"electrons_per_atom": 1.8, "centre_eV": -11.52, "lower_mark_eV": -12.3, "upper_mark_eV": -4.8}, "Bi 6p": {"electrons_per_atom": 3.5, "centre_eV": -3.74, "lower_mark_eV": -6.0, "upper_mark_eV": -0.7}}, "states_at_the_fermi_level_per_eV_per_atom": 0.5, "mean_states_per_eV_per_atom_in_ranges_from_the_fermi_level": {"−1.5 to 0 eV": 0.52, "−0.3 to 0 eV": 0.48, "0 to 0.3 eV": 0.44, "0 to 1.5 eV": 0.36}, "shares_at_the_fermi_level_percent": {"Pt 5d": 29, "Bi 6p": 28, "Sr 4d": 18, "In 5p": 10, "Bi 6s": 4, "In 5s": 1, "the rest": 9}, "states_at_the_fermi_level_per_eV_per_atom_of_its_element": {"Sr 4d": 0.47, "Pt 5d": 0.36, "In 5s": 0.076, "In 5p": 0.5, "Bi 6s": 0.062, "Bi 6p": 0.48}}, "structure": {"cell": {"a": 4.773, "c": 10.805}, "sites": [["Sr", "2g", 0, 0.5, 0.2389], ["Pt", "1a", 0, 0, 0], ["Pt", "1b", 0.5, 0.5, 0], ["Pt", "2g", 0, 0.5, 0.6238], ["In", "1c", 0.5, 0.5, 0.5], ["Bi", "1d", 0, 0, 0.5], ["Bi", "2g", 0, 0.5, 0.8735]], "relaxed_in": "r²SCAN+rVV10", "starting_structure": "a calculated one from the Alexandria database"}, "ground_state": {"method": "r²SCAN+rVV10", "program": "our DFT code", "energy_above_hull_meV_per_atom": 68, "magnetic_order": "none"}, "notes_on_the_results": {"notes": ["Part of In 5p lies far down, among the s bands, which pull its lower mark down to −8.2 eV, so that isn't given as a value.", "Within 1.5 eV of the Fermi level the density of states, per eV and atom and averaged over about 0.1 eV, is highest (0.77) at −1.05 eV. It stays above half of that from −1.33 to +0.42 eV. Within 1.5 eV of the Fermi level it is lowest (0.26) at the upper end of that range."]}, "run_times": {"this_property": ["Our DFT code, r²SCAN+rVV10 single point with density of states, 2 runs (10 atoms, 256 k-points, 1,176-point k-mesh for the density of states): 35 to 43 s each on 16 vCPUs (AMD EPYC).", "Of these, the runs added for the analysis of the shells (methods run: r²SCAN+rVV10) used 9.3 vCPU-minutes.", "Of these, the runs added for the analysis of the Fermi level (methods run: r²SCAN+rVV10) used 11 vCPU-minutes.", "A calculation may also rest on runs that weren't added for it."]}}